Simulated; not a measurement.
{"material": "amorphous Si₆₀H₂₇N₁₃ at 1.966 g/cm³", "nominal_atomic_percent": {"H": 27.0, "N": 13.0, "Si": 60.0}, "how_its_cells_were_made": "Learned potentials (NEPs) cooled 6 melts of about 123 atoms (starting temperature 2700 to 3300 K) at 6 to 29 K/ps, at the stated density. Of several coolings of each, the amorphous one of lowest energy was annealed by the learned potential PET-MAD. The amorphous ones were 6 from NEP89. VASP, in r²SCAN+rVV10 without spin, then relaxed each glass's atoms at 0 K. Springs hindered gas molecules from forming while it was hot. The density is an input. So fast a quench leaves far more dangling bonds than a real film has, and the composition may really crystallise or unmix.", "cell": "Number 5 of 6. One cell's values scatter about the glass's.", "atoms_in_the_cell": {"H": 32, "N": 16, "Si": 72}, "structure": {"method": "A learned potential's quench, last relaxed in r²SCAN+rVV10 by our DFT code.", "cubic_cell_side_angstrom": 12.439, "positions_angstrom": {"H": [[7.61, 4.4, 4.66], [0.58, 9.25, 0.57], [1.26, 11.01, 10.16], [4.78, 11.7, 2.7], [4.31, 0.83, 3.66], [0.95, 4.65, 10.13], [11.96, 3.71, 12.03], [0.38, 1.38, 9.27], [11.64, 11.14, 8.92], [4.77, 1.85, 10.38], [11.71, 10.17, 11.55], [12.33, 0.31, 6.93], [1.74, 3.71, 1.99], [1.42, 10.69, 7.9], [6.57, 3.49, 6.69], [12.13, 2.3, 1.55], [2.67, 2.35, 0.28], [2.92, 9.68, 10.57], [11.61, 10.44, 6.65], [7.59, 6.09, 9.08], [2.47, 1.03, 10.44], [10.64, 12.33, 11.61], [0.82, 11.7, 0.51], [10.93, 5.91, 11.34], [3.98, 11.1, 9.6], [8.67, 5.13, 12.21], [3.06, 0.11, 0.44], [4.31, 1.12, 7.47], [5.5, 0.41, 1.31], [6.05, 5.02, 10.22], [10.79, 3.3, 9.98], [11.38, 4.52, 7.58]], "N": [[1.28, 11.2, 5.38], [6.98, 0.52, 11.61], [8.25, 3.04, 10.74], [10.85, 12.16, 4.84], [2.68, 9.04, 11.31], [9.32, 1.56, 3.37], [9.69, 2.98, 0.88], [9.7, 4.49, 3.21], [10.97, 2.73, 5.68], [9.68, 5.41, 5.91], [9.19, 3.35, 7.97], [2.14, 11.89, 2.83], [3.55, 4.65, 9.9], [8.69, 1.16, 6.18], [7.62, 1.08, 8.86], [5.54, 2.5, 10.26]], "Si": [[2.53, 6.76, 3.77], [2.75, 7.47, 1.56], [2.86, 1.0, 3.32], [3.55, 4.04, 5.76], [10.03, 1.32, 4.97], [5.67, 7.2, 4.39], [7.66, 12.12, 6.06], [12.28, 9.03, 3.7], [6.81, 3.22, 1.53], [8.43, 1.86, 7.71], [7.97, 7.46, 3.69], [8.26, 10.1, 6.88], [3.84, 7.79, 7.56], [9.01, 8.35, 1.68], [2.43, 11.25, 6.68], [8.78, 9.02, 8.82], [4.42, 6.18, 0.45], [7.46, 11.2, 3.96], [11.2, 5.18, 2.53], [7.04, 7.39, 8.55], [3.56, 6.2, 10.71], [8.76, 5.31, 4.42], [3.93, 9.05, 4.15], [5.37, 10.5, 9.52], [0.6, 7.76, 0.56], [2.02, 4.06, 9.27], [2.23, 2.11, 5.3], [1.62, 4.73, 7.05], [10.41, 10.55, 4.02], [0.44, 10.34, 9.13], [12.11, 11.66, 5.93], [2.88, 2.79, 1.68], [10.34, 7.02, 6.36], [0.36, 8.01, 9.0], [9.0, 3.06, 2.51], [10.27, 4.0, 6.74], [9.72, 6.12, 10.47], [2.83, 1.0, 7.3], [6.8, 0.98, 0.88], [1.67, 7.64, 10.92], [10.51, 7.46, 8.68], [5.11, 8.03, 9.78], [1.83, 1.72, 9.29], [7.13, 1.74, 10.33], [5.4, 4.29, 7.2], [1.54, 7.13, 7.16], [0.5, 5.38, 4.09], [4.73, 4.27, 1.85], [9.42, 3.81, 9.7], [0.27, 3.42, 5.47], [5.49, 10.41, 2.93], [10.48, 10.9, 11.99], [4.33, 5.32, 3.91], [5.15, 4.03, 9.55], [6.05, 7.77, 12.13], [5.59, 9.89, 0.61], [8.4, 7.73, 11.88], [11.38, 3.43, 0.93], [6.05, 10.86, 7.29], [9.65, 10.72, 1.79], [6.68, 11.23, 11.35], [0.03, 7.34, 5.37], [8.42, 0.22, 2.46], [8.61, 9.91, 10.96], [11.22, 7.51, 2.04], [9.15, 8.79, 5.21], [1.82, 10.47, 3.85], [8.39, 3.67, 12.36], [3.24, 9.52, 0.49], [2.18, 11.54, 1.1], [4.2, 9.79, 6.37], [5.74, 6.63, 6.71]]}}, "density": {"method": "It's an input.", "g_per_cm3": 1.97}, "pressure": {"method": "The static pressure at that density, in r²SCAN+rVV10 by our DFT code.", "known_error": "It was within 1.5 GPa of VASP's in 19 films. It depends on the quench, and isn't a prediction of a deposited film's stress.", "gpa": -2.4}, "thermal_conductivity": {"method": "Calculated by the harmonic theory of Allen and Feldman, in r²SCAN+rVV10 without spin, by our plane-wave PAW DFT code. That relaxed the cell's atoms again at its volume, to 0.003 eV/Å, and found its force constants by perturbation theory, at 500 eV and the k-point (¼, ¼, ¼). They were interpolated to 4×4×4 wavevectors. The long-ranged forces of the Born charges are left out in this cell, where the filled and empty levels at that k-point, which may be a defect's, lie within 0.5 eV, and the levels there are smeared by 0.05 eV. A mode's diffusivity sums its couplings to the others by the heat flux, and we gave that sum's delta function a Gaussian's standard deviation of 1.2 meV, which is four spacings of the lower half of the modes. The modes have Bose–Einstein statistics, and the structure is frozen at every temperature. Anharmonicity, the long free paths of sound waves, any electrons' heat and a film's interfaces are left out.", "known_error": "It failed its check, and can read far too low. For 17 films of silicon nitride, silicon and carbon at room temperature, it gave a median 0.7 of the measured value, and 0.4 to 1.0 for eight in ten. It told them apart no better than one constant does. Hydrogenated silicon came out at a third of the measured value, and a bulk diamond-like carbon at under a tenth. Three carbon films read 0.8 to 1.5 at room temperature, and 0.4 to 0.9 at 100 K.", "at_300_k_w_per_m_k": 0.572, "along_x_y_and_z_at_300_k_w_per_m_k": [0.476, 0.608, 0.632], "by_temperature_w_per_m_k": {"100 K": 0.334, "150 K": 0.441, "200 K": 0.505, "250 K": 0.545, "300 K": 0.572, "400 K": 0.602, "500 K": 0.618, "600 K": 0.628}}, "run_times": ["r²SCAN+rVV10 relaxation, perturbation theory and Allen–Feldman sums in our DFT code (120 atoms): 1,754 s on 16 vCPUs (AMD EPYC)."]}